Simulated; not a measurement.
{"formula": "CdMoTeO6", "space_group": "P-42_1m", "property": "point defect", "of": {"defect": "F on O's site", "site": ["O", "4e", 0.1821, 0.6821, 0.4321]}, "method": {"name": "HSE06 supercell at one k-point, with the atoms held where r²SCAN+rVV10 left them after a search in PBEsol, and corrected for its size", "program": "VASP 6.6.1, with our DFT code for the band gap and the permittivities, and pydefect 0.10.1 for the correction"}, "notes": ["Charges from +1 to −1 were calculated, in a supercell of 72 atoms whose images lie 10.5 Å apart. There, at one mean-value k-point, away from Γ, VASP relaxed 13 defect structures with PBEsol, and then, with r²SCAN+rVV10, the best at each charge that the defect held. A relaxation stops, often at its first step in the second functional, once it is predicted to gain under 4 meV more in the first or 8 meV in the second, and that gain is counted. One that runs out of steps may have up to 50 meV left. The size correction (after Kumagai and Oba) uses a static permittivity of 8 to 31 by axis. Of three sites it is on the one that is lowest at a charge of +1, by 0.03 and 0.24 eV in PBEsol. Its other charges were started only there, and on another site its levels may differ.", "Each charge's spin was chosen at a k-point that splits degenerate levels, and in PBEsol unless another came close there, so a higher one may be the true one. Only the nearest neighbours are listed, so longer bonds may be left out.", "In such a compound of Mo, HSE06's gap may be too wide as well as too narrow, and the levels' depths err with it.", "The remaining notes are on the crystal's structure and ground state.", "In a wide-gap oxide of Ti, V, Nb, Ta, Mo or W, the gap in r²SCAN+rVV10 is typically 0 to 15% below the measured edge of absorption, by our tests."], "caution": "Some of these results are doubtful; see the notes after them.", "values": {"host_band_gap_eV": 4.32, "stable_charges": null, "transition_levels": [{"charges": "+1/0", "above_valence_band_eV": 2.81, "below_conduction_band_eV": 1.52}, {"charges": "0/-1", "above_valence_band_eV": null, "below_conduction_band_eV": null}]}, "structure": {"cell": {"a": 5.261, "c": 8.991}, "sites": [["Cd", "2a", 0, 0, 0], ["Mo", "2c", 0, 0.5, 0.3155], ["Te", "2c", 0, 0.5, 0.7383], ["O", "4e", 0.1821, 0.6821, 0.4321], ["O", "4e", 0.2823, 0.7823, 0.7869], ["O", "4e", 0.306, 0.806, 0.1258]], "relaxed_in": "r²SCAN+rVV10", "starting_structure": "a measured one from the Crystallography Open Database"}, "ground_state": {"method": "r²SCAN+rVV10", "program": "our DFT code", "energy_above_hull_meV_per_atom": 9, "magnetic_order": "none"}, "notes_on_the_results": {"notes": ["VASP then ran HSE06 on three of the defect's structures and on the perfect cell, with the atoms held. Those are the states that were stable in r²SCAN or might become so, and the hybrid hasn't tested any other charge. The valence-band top is the perfect cell's highest level, moved by r²SCAN's step from its k-point to the true top, and the gap of 4.3 eV is HSE06's by our DFT code. These values leave out spin–orbit coupling, which narrows the ground state's gap by 0.03 eV.", "The study in r²SCAN has these doubts. At a charge of −1, but for the move of the conduction-band bottom to HSE06's, electrons are bound hardly more deeply than in the perfect crystal, if at all, and may lie on the host. So that charge isn't counted. Whether a charge more negative than 0 is stable isn't known, since that turns on an energy that this method can't give. The hybrid ran only on its structures, so a level beside a charge of −1 isn't settled here either.", "As the Fermi level rises through the gap, the defect's charge seems to go from +1 to 0, then −1. (+1/0) lies 2.81 eV above the valence-band top and 1.52 eV below the conduction-band bottom. (0/−1) isn't settled, and came out 3.76 eV above the valence-band top and 0.56 eV below the conduction-band bottom.", "Counting from the valence-band top, the study from r²SCAN+rVV10's energies, in the same gap, has (+1/0) at 2.96 eV; (0/−1) at 3.68 eV. Not all of that study's levels are settled.", "At a charge of +1, it has 1 Mo at 1.87 Å, where O had 1 Mo at 1.71 Å. At a charge of 0, with one unpaired electron and 83% of the atoms' spin on one Mo, it has 1 Mo at 1.94 Å, where O had 1 Mo at 1.71 Å. At a charge of −1, with two unpaired electrons and 88% of the atoms' spin on one Mo, it has 1 Mo at 2.00 Å, where O had 1 Mo at 1.71 Å.", "At a charge of +1, HSE06 leaves a force of 0.9 eV/Å, net of any in the perfect cell, on an atom, so that state might gain up to some tenths of an eV by relaxing."], "on_the_method": {"known_error": "Twenty donors' levels were 0.13 eV from measured ones on average, but the eight deeper than 0.1 eV were 0.3 off and the worst 1.2."}}, "run_times": {"this_property": ["Our DFT code, r²SCAN single point, 2 runs (18 atoms): 18 s (36 k-points) and 24 s (150 k-points) on 4 vCPUs (AMD EPYC).", "Our DFT code, r²SCAN single point with band energies, 3 runs (18 atoms, 36 k-points): from 20 s (bands at 29 k-points) to 32 s (bands at 45 k-points) on 4 vCPUs (AMD EPYC), summing to 72 s.", "Our DFT code, HSE06 single point with band energies (18 atoms, 32 k-points, bands at 3 k-points): 69 s on 16 vCPUs (AMD EPYC).", "Our DFT code, r²SCAN single point with band energies (18 atoms, 72 k-points, bands at 4 k-points): 15 s on 4 vCPUs (AMD EPYC).", "Our DFT code, r²SCAN DFPT Γ-point phonons, permittivity and Born charges with their ground state (18 atoms, 36 k-points, further k-points of its own for the field's response): 37 s on 16 vCPUs (AMD EPYC).", "pydefect, finite-size charge corrections, 14 runs: 2 to 3 s each on 4 vCPUs, summing to 31 s.", "Its runs, timed or not, include those on the perfect crystal, and the semilocal search for the defect's structures."]}}